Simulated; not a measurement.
{"film": "Ir", "face": "Ir(111)", "precursor": "IrH(CO)4", "co_reactants": ["N2H4"], "about": "A calculated cycle of thermal atomic layer deposition (ALD), in growth on one face of the film itself, so it says nothing of nucleation on another material. Its values are calculated, and use a measurement only where they say so. The precursor and the process may never have been tried, and volatility wasn't calculated. * marks an adsorbed species, (g) a gas and (s) a solid. Formulas show which atoms are joined, and no multiple bonds.", "caveat": "In rev-vdW-DF2's tests of this slab with Cl, CO and an adatom, a finer k-mesh than the energies' moved an energy of adsorption by up to 0.02 eV (1.0%), a wider cell (where the site was the same) by 0.05 eV (2.3%), and more held layers by 0.06 eV (2.9%), where the percentages are of those energies' mean size.", "series": ["Thermal ALD on Ir(111) with N2H4, in which the metal's precursor changes", "Thermal ALD on Ir(111) from IrH(CO)4, in which the co-reactant changes", "Thermal ALD from IrH(CO)4 and N2H4, in which the film or its face changes"], "conditions": "IrH(CO)4 at 10 Pa for 2 s, then N2H4 at 100 Pa for 10 s, each followed by 5 s in vacuum.", "method": {"slab": "The slab was cut from the crystal at rev-vdW-DF2's lattice (a = 3.859 Å), and is 11.1 Å thick, with its lowest 67% of atoms held.", "dft": "Plane-wave PAW DFT in our DFT code. Each adsorbed fragment and each step was calculated alone on a slab about 11 to 14 Å wide. Learned potentials proposed poses and paths, and rev-vdW-DF2 gave the structures and the adsorbates' harmonic vibrations. r²SCAN+rVV10, optB88-vdW and RPBE are single points on those. optB88-vdW is close kin to rev-vdW-DF2, so their agreement shows little. RPBE has no dispersion, and can leave a molecule unbound on those structures, which acts as a false barrier to its landing, so its kinetics means little for bulky precursors.", "network": "The steps were listed by rule: the loss of each ligand, the scissions of small fragments, chosen transfers of H and of ligands, and the ways to volatile products. A step outside that list may be faster. A metal complex or silane that any of our cycles doses is taken only in the pose in which it lands, even where a step makes it on the face. Some have a form that is lower by 0.2 to about 2 eV, so such a step can be far too slow. No step here joins C* to C2*, which can matter. ", "rates": "Harmonic transition-state theory, on the adsorbates' own modes less a saddle's lowest, with those under 50 cm⁻¹ raised to that, and ideal gases with their full entropy. There's no tunnelling, and equivalent paths count once. Diffusion and a molecule's landing in its adsorbed state are assumed to have no barrier. An atom joins or leaves a solid, with no barrier, as a bare adatom. On a flat face a lone one usually lies well above the solid, so the last ligand may leave more easily at a real step or island. A metal atom can also do so with one of the face's O, as at a kink, and in a further run with one halogen. Either can give etching, which may or may not be real. Where DFT's layers of a compound film's own elements, or of Al or Zn, gather into islands, atoms also pass straight between those and the solids, which can speed etching as well as growth, though a step's values are a lone adatom's. Other atoms first have to leave theirs.", "simulation": "Our own mean-field rate equations, with 15 sites a nm² and nothing fitted to measurements, ran from the clean face for up to 100 cycles. Residues can go on building up for thousands, so even a growth that isn't marked as still changing may later fall, or stop. By-products never return, one with a metal, Si or B but no C or H leaves no faster than its vapour pressure in that functional allows (where it isn't also a reactant, and the calculated solids and 100 Pa of O2 can make it up; RPBE's is often many powers of ten above the others', and can give false etching), and the face keeps its structure. In a cycle, residues stay on top and block the face, and a solid that their chemical potentials favour is only noted. The precursor was also run by itself, on the steps that all its cycles on this face share, and once more with its metal's carbides, nitrides, oxides and phosphides free to grow and one atomic layer of the film within reach. Any carbon of its own can also become graphite, with no barrier, in a third such run, and in no other. In those three its own O, and its N except on a nitride, are crowded as its other fragments are. No other solid has a surface of its own, so the model can miss the growth of an oxide that ends a real window. The cycles ended sooner only where they repeated exactly, or were very slow to integrate. Any others are marked as still changing if their deposit varied by over 5% plus 0.005 atoms a nm² in the last 30, unless they swing. A swing's mean can depend on the time steps. Bare foreign adatoms that are under 1e-20 a site name no solid, unless the face also holds islands of them, or bare carbon chains.", "crowding": "A fragment's binding weakens as in DFT's layers of it, or of one with the same two or more atoms other than H, and steeply beyond the densest, which a small cell can make too sharp for a large ligand. Any other, and NH3, is raised by the layer's spreading pressure times its van der Waals footprint, and if it's volatile by at most its binding. Any attraction in DFT's layers is left out, unless single atoms gather into islands. A gas with a calculated vapour pressure counts as volatile above 1e-4 Pa, a sharp switch that can itself start or stop the growth. Only this cycle's own layers lend their curves, so another cycle on this face may crowd the same fragment differently. A molecule that may lie on top of the layer takes almost no room, so one that evaporates slowly can pile up past a layer. A metal complex's saddle is raised as its reactants are, and any other by the mean of its two sides. There are no hydrogen bonds between unlike species, so NH3 and H2O are hindered too much. In 5678 of our rev-vdW-DF2 calculations of a fragment or a saddle in a layer of another, made after this rule was chosen, the mean rise was 0.52 eV, and 0.80 eV by this rule, whose mean error was 0.50 eV (77% of the rises' mean size). 40% of those layers were of O, CO, Cl or F, and 75% on pure metals. A full layer can jam, since a step's products need their whole size in it, which can give a false lack of growth. Growth can be very sensitive to those sizes: making one residue 7% smaller cut one cycle's a hundredfold, and giving fragments that differ only in H their own sizes, in place of one, moved some onsets by over 200 K, in several functionals alike. The model also assumes that H crowds only H, that bare metal atoms crowd only each other, that a co-reactant's own O, N, halogen, Si, B, Al or Zn species crowd only each other (but for O beside a halide or oxide precursor), and that all the rest crowd each other. In DFT's layers those groups do crowd each other. The assumption stands in for a real layer's defects and for reactions on top of it, so the groups' amounts can add up to more than a real face holds. One further run has a single group."}, "checks_against_measurements": ["This model missed our pass mark against published processes (70% of each outcome right, and temperatures within 50 K, better than guessing their median and 75% in order). So did an earlier version, whose cases guided its changes. It ran at its own doses, on flat faces, and is fitted to no case, but wasn't built blind to any. Growth counted, self-limited or not, at any temperature that the paper tried, unless one foreign solid stayed favoured. The figures are rev-vdW-DF2's. Its new cases are too few for a pass. Of 6 processes that grew the metal, it grew it in 3, but all of those are just old cases with one more dose. In 6 that grew an oxide or a nitride, it grew no metal, but nothing else either. For 7 precursors, its temperatures of decomposition were a mean 219 K from the published ones (42% of the absolute temperature; +162 K with its sign), or 120 K (23%; +40 K) if their carbon can become graphite, against 85 K for guessing their median. Many of the published ones are only upper bounds, and one is disputed. On the old cases, which are no test of the changes, it grew the metal in 19 of the 24 that did (RPBE in 4, and rev-vdW-DF2 in 2 if every adsorbate crowds every other), and wrongly in 3 of the 11 that didn't. It was off by 78 K (16%; +58 K) in 18 lowest reported temperatures of growth, against 47 K for guessing, and by 267 K (50%; +255 K) in 8 of decomposition, or 126 K (24%; +37 K) with graphite, against 86 K. Temperatures outside 50 to 650 °C count as those ends, and without graphite 9 of the 15 precursors didn't decompose below 650 °C. Most of the processes that grew the metal burn the ligands of Ru, Rh or Ir, and none confirms the model's growth from a chloride, or of a silicide or an aluminide.", "Against the tabulated enthalpies of 26 whole reactions of 12 precursors (halides, carbonyls and RuO₄), for each molecule of precursor, the mean absolute error was 1.57 eV (47% of the mean size) in rev-vdW-DF2, 1.59 (47%) in r²SCAN+rVV10, 1.94 (57%) in optB88-vdW and 1.76 (52%) in RPBE. Every one was too far uphill in every method, so the methods' spread doesn't show this error. VASP repeated three of them in all but RPBE, and was a further 0.05 to 0.36 eV uphill (2% to 13% of the error). In rev-vdW-DF2, 93 differences between them of over 0.3 eV (5.1 on average) were 15% off, and 95% had the right sign. So rev-vdW-DF2 missed our pass mark (0.5 eV and 15%). For 3 that burn two precursors' ligands, the mean absolute error was 5.53 eV (8.9% of the mean size) in rev-vdW-DF2, 4.46 (7.1%) in r²SCAN+rVV10, 5.67 (9.1%) in optB88-vdW and 4.88 (7.8%) in RPBE. So rev-vdW-DF2 missed our pass mark (the same).", "Against 15 barriers of small molecules on Ru, Rh, Ir and NiAl, derived from measurements (three are those of functionals that match molecular beams, one of them RPBE), the mean absolute error was 0.41 eV (46% of the mean size) in rev-vdW-DF2, 0.50 (55%) in r²SCAN+rVV10, 0.35 (39%) in optB88-vdW and 0.16 (18%) in RPBE. On average rev-vdW-DF2 put the 7 from the gas 0.56 eV (77%) too low, the 5 splittings on the surface 0.29 eV (31%) too low and the 3 recombinations 0.28 eV (22%) too high. In rev-vdW-DF2, 29 differences between them of over 0.2 eV (0.87 on average) were 58% off, and 86% had the right sign. So rev-vdW-DF2 missed our pass mark (0.2 eV and 25%, with differences under 50% off and 85% right in sign). RPBE met it. Trends between faces are barely tested. No measured case had a halogen, a precursor or a large ligand, or was on Mo or a silicide.", "Against 9 binding energies of H, O and small molecules on Ru, Rh and Ir, derived from measurements, the mean absolute error was 0.33 eV (29% of the mean size) in rev-vdW-DF2, 0.49 (43%) in r²SCAN+rVV10, 0.33 (29%) in optB88-vdW and 0.29 (25%) in RPBE. In rev-vdW-DF2, all of them were too strong. RPBE's error is mostly that of NH₃ and two alkanes, which it binds too weakly or not at all. In rev-vdW-DF2, 7 differences between them of over 0.2 eV (0.61 on average) were 25% off, and 100% had the right sign. So rev-vdW-DF2 missed our pass mark (0.2 eV and 25%, with differences under 50% off and 85% right in sign). Trends between faces are barely tested. No measured case had a halogen, a precursor or a large ligand, or was on Mo or a compound."], "this_network": {"fragments": 55, "steps": {"with a saddle": 88, "with no saddle on their lowest proposed path": 2, "with an estimated top": 2, "dropped, since a fragment of theirs falls apart by itself": 1}, "layers": 16}, "how_steps_are_given": "Each functional's list is the reaction energy and the barrier (electronic, in eV), and log10 of the rate constant per second at 200, 300 and 400 °C. All are for the bare face, and count from reactants that lie apart, so crowding changes them. A rate is the constant times each reactant's coverage, and a landing's is for one site at its dose's pressure. The bonds and the prefactor are rev-vdW-DF2's, and the prefactor goes with the electronic barrier at 300 °C. The lists of fastest steps rank only scissions, chosen transfers and desorption, and not additions or most other reverse steps, which may be faster.", "cycle": {"simulation": "rev-vdW-DF2's at 75 °C", "outcome": "unlimited growth", "its last cycle's balance for each Ir atom, to two figures, without traces but with side reactions, which an endless supply of gas can make huge": "IrH(CO)4(g) + 19 N2H4(g) → Ir(s) + 4 NHNH(g) + 4 CO(g) + 34 H2(g) + 15 N2(g) + 0.3 NH3(g)", "route": "One closed route along that cycle's net flows, for one unit of Ir. Others run beside it, so its net reaction needn't be the balance. On balance this route takes up no N2H4.", "net": {"reaction": "IrH(CO)4(g) → Ir(s) + 4 CO(g) + 1/2 H2(g)", "electronic energy, and free energy at 200, 300 and 400 °C with each gas at 1 bar, in eV": {"rev-vdW-DF2": [2.59, 0.12, -0.35, -0.81], "r²SCAN+rVV10": [2.79, 0.32, -0.15, -0.61], "optB88-vdW": [2.49, 0.02, -0.45, -0.91], "RPBE": [2.6, 0.12, -0.34, -0.81]}, "agreement": "The functionals agree on the sign at 300 °C, where they differ by up to 0.30 eV, or 93% of its mean size.", "by_other_methods": {"about": "Enthalpy at 298 K, partly from measurement. The gases and the solid's free atoms are in each method, in Gaussians, with rev-vdW-DF2's vibrations. The atoms condense by their elements' measured enthalpies of sublimation (CRC Handbook, 2000), and a compound forms from its elements in rev-vdW-DF2. It has no spin–orbit coupling, whose lowering of a heavy atom would put deposition further downhill. No rate or simulation uses it. Against the tabulated enthalpies of 12 reductions of gaseous halides and oxides by H₂, the mean absolute error was 0.46 eV (20% of the mean size) in ωB97M-V, 0.55 (23%) in ωB97M(2) and 0.35 (15%) in CCSD(T). So ωB97M-V missed our pass mark (0.5 eV and 15%). On the 26 reactions by which the slabs' methods were checked, the mean absolute error was 0.72 eV (21% of the mean size) in ωB97M-V, 0.85 (25%) in ωB97M(2) and 0.32 (9.4%) in CCSD(T). On the 3 that burn ligands, the mean absolute error was 1.68 eV (2.7% of the mean size) in ωB97M-V, 1.68 (2.7%) in ωB97M(2) and 0.32 (2.1%) in CCSD(T) (on the 1 that gave a value). No scored case had Rh or Ir.", "enthalpy_at_25_°C_eV": {"CCSD(T)": 1.64, "ωB97M-V": 1.5, "ωB97M(2)": 2.29}}}, "doses": [{"dose": "IrH(CO)4", "sum": "IrH(CO)4(g) → Ir(s) + 4 CO(g) + 1/2 H2(g)", "steps": [{"step": "IrH(CO)4(g) → IrH(CO)2* + 2 CO*", "note": "No minimum was found for IrH(CO)4*, whose pieces stand for it.", "rev-vdW-DF2": [-4.91, 0.0, 3.7, 3.6, 3.6], "r²SCAN+rVV10": [-5.63, 0.0, 3.7, 3.6, 3.6], "optB88-vdW": [-4.89, 0.0, 3.7, 3.6, 3.6], "RPBE": [-3.58, 0.0, 3.7, 3.6, 3.6]}, {"step": "IrH(CO)2* + CO* → IrH(CO)3*", "rev-vdW-DF2": [0.48, 0.5, 7.1, 8.0, 8.7], "r²SCAN+rVV10": [0.54, 0.56, 6.4, 7.5, 8.2], "optB88-vdW": [0.51, 0.51, 7.0, 8.0, 8.6], "RPBE": [0.57, 0.57, 6.4, 7.4, 8.2], "bonds_at_the_saddle": "Ir–C 2.43 Å", "log10_prefactor": 12.4}, {"step": "IrH(CO)3* → Ir(CO)3* + H*", "rev-vdW-DF2": [-0.15, 0.12, 12.3, 12.5, 12.7], "r²SCAN+rVV10": [-0.14, 0.14, 12.1, 12.3, 12.5], "optB88-vdW": [-0.17, 0.12, 12.3, 12.5, 12.6], "RPBE": [-0.15, 0.12, 12.3, 12.5, 12.7], "bonds_at_the_saddle": "Ir–H 2.63 Å", "log10_prefactor": 13.6}, {"step": "Ir(CO)3* → Ir(CO)2* + CO*", "rev-vdW-DF2": [-0.28, 0.08, 12.1, 12.2, 12.3], "r²SCAN+rVV10": [-0.33, 0.08, 12.0, 12.2, 12.3], "optB88-vdW": [-0.31, 0.05, 12.4, 12.5, 12.6], "RPBE": [-0.39, 0.05, 12.4, 12.5, 12.6], "bonds_at_the_saddle": "Ir–C 2.45 Å", "log10_prefactor": 12.9}, {"step": "Ir(CO)2* → Ir(CO)* + CO*", "rev-vdW-DF2": [-0.04, 0.29, 9.3, 9.8, 10.2], "r²SCAN+rVV10": [-0.11, 0.22, 10.0, 10.4, 10.7], "optB88-vdW": [-0.03, 0.3, 9.2, 9.7, 10.1], "RPBE": [0.04, 0.43, 7.8, 8.6, 9.2], "bonds_at_the_saddle": "Ir–C 2.98 Å", "log10_prefactor": 12.4}, {"step": "Ir(CO)* → Ir* + CO*", "rev-vdW-DF2": [0.11, 0.48, 7.4, 8.2, 8.8], "r²SCAN+rVV10": [0.08, 0.45, 7.6, 8.4, 9.0], "optB88-vdW": [0.12, 0.52, 6.9, 7.9, 8.5], "RPBE": [0.26, 0.73, 4.7, 6.0, 7.0], "bonds_at_the_saddle": "Ir–C 2.27 Å", "log10_prefactor": 12.4}, {"step": "CO* → CO(g)", "times": "4", "rev-vdW-DF2": [2.18, 2.18, -6.5, -2.7, 0.0], "r²SCAN+rVV10": [2.43, 2.43, -9.2, -4.8, -1.8], "optB88-vdW": [2.13, 2.13, -6.0, -2.3, 0.4], "RPBE": [1.8, 1.8, -2.5, 0.7, 2.9], "log10_prefactor": 16.5}, {"step": "2 H* → H2*", "times": "1/2", "rev-vdW-DF2": [0.96, 1.01, 4.0, 6.0, 7.3], "r²SCAN+rVV10": [1.18, 1.19, 2.2, 4.4, 6.0], "optB88-vdW": [0.88, 0.95, 4.7, 6.5, 7.8], "RPBE": [0.77, 0.93, 4.9, 6.7, 7.9], "bonds_at_the_saddle": "H–H 0.76 Å", "log10_prefactor": 14.9}, {"step": "H2* → H2(g)", "times": "1/2", "rev-vdW-DF2": [0.05, 0.05, 11.1, 11.0, 11.0], "r²SCAN+rVV10": [0.06, 0.06, 11.0, 10.9, 10.9], "optB88-vdW": [0.06, 0.06, 11.0, 10.9, 10.9], "RPBE": [-0.02, 0.0, 11.8, 11.6, 11.5], "log10_prefactor": 11.4}, {"step": "Ir* → Ir(s)", "reaction_energy_eV": {"rev-vdW-DF2": -1.83, "r²SCAN+rVV10": -1.93, "optB88-vdW": -1.73, "RPBE": -1.72}}]}]}, "competing_reactions": {"fastest_steps_of_each_reactant_and_ligand": {"N2H4*": [{"step": "N2H4* → 2 NH2*", "rev-vdW-DF2": [-1.17, 0.23, 11.1, 11.4, 11.6], "r²SCAN+rVV10": [-1.27, 0.32, 10.1, 10.6, 10.9], "optB88-vdW": [-1.18, 0.18, 11.5, 11.8, 12.0], "RPBE": [-1.12, 0.2, 11.4, 11.6, 11.8], "bonds_at_the_saddle": "N–N 1.89 Å", "log10_prefactor": 13.4}, {"step": "N2H4* → NH2NH* + H*", "rev-vdW-DF2": [-0.33, 0.69, 7.1, 8.1, 8.8], "r²SCAN+rVV10": [-0.4, 0.74, 6.6, 7.7, 8.4], "optB88-vdW": [-0.3, 0.71, 6.9, 7.9, 8.6], "RPBE": [-0.24, 0.72, 6.8, 7.8, 8.5], "bonds_at_the_saddle": "N–H 1.47 Å", "log10_prefactor": 14.1}, {"step": "N2H4* → N2H4(g)", "rev-vdW-DF2": [1.73, 1.73, -0.2, 2.8, 4.9], "r²SCAN+rVV10": [1.99, 1.99, -3.1, 0.4, 2.9], "optB88-vdW": [1.65, 1.65, 0.6, 3.5, 5.4], "RPBE": [0.74, 0.74, 10.3, 11.4, 12.2], "log10_prefactor": 18.0}], "CO*": [{"step": "CO* → CO(g)", "values": "as above"}, {"step": "CO* → C* + O*", "rev-vdW-DF2": [1.25, 3.12, -20.5, -14.8, -10.8], "r²SCAN+rVV10": [1.18, 3.24, -21.8, -15.9, -11.8], "optB88-vdW": [1.36, 3.23, -21.7, -15.8, -11.7], "RPBE": [1.66, 3.49, -24.5, -18.1, -13.6], "bonds_at_the_saddle": "C–O 1.82 Å", "log10_prefactor": 12.6}]}, "the_precursor_alone": {"about": "One dose and purge of the precursor on the clean face at 400 °C, in rev-vdW-DF2's simulation.", "gases_given_off_less_taken_up_per_nm2": {"CO(g)": 460000, "IrH(CO)4(g)": -120000, "H2(g)": 58000}, "left_on_each_nm2": {}, "one_of_its_routes": "IrH(CO)4(g) → Ir(s) + 4 CO(g) + 1/2 H2(g)", "steps": [{"step": "IrH(CO)4(g) → IrH(CO)2* + 2 CO*", "values": "as above"}, {"step": "IrH(CO)2* → Ir(CO)2* + H*", "rev-vdW-DF2": [0.05, 0.18, 10.9, 11.2, 11.4], "r²SCAN+rVV10": [0.06, 0.18, 10.9, 11.1, 11.4], "optB88-vdW": [0.02, 0.2, 10.7, 11.0, 11.2], "RPBE": [0.03, 0.31, 9.5, 10.0, 10.4], "bonds_at_the_saddle": "Ir–H 2.36 Å", "log10_prefactor": 12.8}, {"step": "Ir(CO)2* → Ir(CO)* + CO*", "values": "as above"}, {"step": "Ir(CO)* → Ir* + CO*", "values": "as above"}, {"step": "CO* → CO(g)", "times": "4", "values": "as above"}, {"step": "2 H* → H2*", "times": "1/2", "values": "as above"}, {"step": "H2* → H2(g)", "times": "1/2", "values": "as above"}, {"step": "Ir* → Ir(s)", "values": "as above"}]}, "by_thermodynamics": {"about": "Each reactant's most favourable overall reaction by itself or with the film, whatever its rate, among the calculated solids and this network's gases, by rev-vdW-DF2's free energy at 300 °C.", "IrH(CO)4": {"reaction": "IrH(CO)4(g) → Ir(s) + 7/4 C(s) + 2 CO2(g) + 1/4 CH4(g)", "electronic energy, and free energy at 200, 300 and 400 °C with each gas at 1 bar, in eV": {"rev-vdW-DF2": [-2.73, -2.99, -3.06, -3.13], "r²SCAN+rVV10": [-2.81, -3.07, -3.14, -3.21], "optB88-vdW": [-2.6, -2.86, -2.94, -3.01], "RPBE": [-2.0, -2.26, -2.33, -2.4]}, "agreement": "The functionals agree on the sign at 300 °C, where they differ by up to 0.81 eV, or 28% of its mean size."}, "N2H4": {"reaction": "N2H4(g) → 2 H2(g) + N2(g)", "electronic energy, and free energy at 200, 300 and 400 °C with each gas at 1 bar, in eV": {"rev-vdW-DF2": [-0.21, -1.88, -2.13, -2.38], "r²SCAN+rVV10": [-0.06, -1.73, -1.98, -2.23], "optB88-vdW": [-0.34, -2.0, -2.25, -2.51], "RPBE": [-0.4, -2.07, -2.32, -2.57]}, "agreement": "The functionals agree on the sign at 300 °C, where they differ by up to 0.34 eV, or 16% of its mean size."}}, "decomposition_in_the_gas": {"method": "Single points in Gaussian bases in our DFT code, on PBE0-D3(BJ) structures, for the single steps that a search with the learned potential OrbMol-v2 found likeliest. Saddles have transition-state theory's rates, and bonds that break without one a ceiling, from rejoining at every collision. The rates are for 10 Pa of the vapour in 100 Pa of N2, and are forward ones alone, so less is lost where the products rejoin. Surfaces, chains and routes of several steps aren't counted, and can be far faster. Against 5 measured rates of silanes' and aluminium alkyls' eliminations at high pressure, the rates were off by a mean factor of 18.1 in ωB97M-V, 19.8 in PBE0-D3(BJ) and 86.0 in r²SCAN-D4. As free-energy barriers, in ωB97M-V, 8 differences between them of over 0.2 eV (0.68 on average) were 29% off, and 100% had the right sign. So ωB97M-V missed our pass mark (tenfold, with differences under 50% off and 85% right in sign). No transition metal's rate was checked, nor the slowing at low pressure. These rates aren't in the simulation.", "IrH(CO)4": {"fastest_at_400_°C": "IrH(CO)4 → IrH(CO)3 + CO", "log10 of a ceiling on the calculated channels' forward rate per second at 200, 300 and 400 °C": {"ωB97M-V": [4.3, 5.4, 6.0], "PBE0-D3(BJ)": [3.1, 4.5, 5.4], "r²SCAN-D4": [2.6, 4.2, 5.2], "ωB97M(2)": [3.8, 5.0, 5.8], "CCSD(T)": [4.7, 5.6, 6.1]}}, "N2H4": {"fastest_at_400_°C": "N2H4 → 2 NH2", "doubts": ["The total lacks N2H4 → NHNH + H2, which has no rate but may be faster."], "log10 of a ceiling on the calculated channels' forward rate per second at 200, 300 and 400 °C": {"ωB97M-V": [-16.7, -11.6, -8.0], "PBE0-D3(BJ)": [-16.1, -11.1, -7.6], "r²SCAN-D4": [-13.5, -9.0, -5.9], "ωB97M(2)": [-16.8, -11.7, -8.1], "CCSD(T)": [-15.6, -10.7, -7.3]}}}}, "simulated_growth": {"about": "Simulated every 25 °C. Growth is the metal's atoms a nm² in the last cycle, and counts from 0.15. It's unlimited, as in chemical vapour deposition, if it's over 30 or if a dose of the precursor by itself still deposits over a quarter as much after 200 to 1,900 s of it, on the shared steps, which lack any traps or routes that this cycle's add. That deposit may then still be changing, by tenfold or more. What one reactant deposits otherwise is named at about that share, and etching is a net loss of the metal. Such rates assume an endless supply of gas. Self-limited growth needn't be saturated, since the cycle may clear the residues that stop a reactant by itself. A window is where growth is self-limited, the metal's share of the deposit is within 9 at.% of the film's, the precursor doesn't go on depositing with its residues, and no foreign solid is named. One is named only if it's favoured at the end of every dose (in unlimited growth, of the precursor's), among the elements and the incomplete set of compounds, nearly all binary, that were calculated. The face also has to hold over one atom a nm² of each of its foreign elements, even if only in whole ligands, so a solid may be favoured within a window too. Of several, the one that gains most for each of its atoms is named, though another may be more stable. All four functionals put every checked deposition from a halide, a carbonyl or RuO4 too far uphill, by about half of its enthalpy's mean size, so a lack of growth, or etching, may be false even where they agree.", "doubt": "The precursor's carbon has no sink in the model's main runs, so any that stays shuts the face, and limits the growth by assumption. A lack of deposition by the precursor alone, or a window's upper end, is therefore no sign that it's stable. In the other limit, if its carbon can also become graphite with no barrier, which may be too easy, the precursor alone first goes on depositing at 75 °C in rev-vdW-DF2. Only bare C atoms and chains become graphite, so any other fragments can jam the face, and delay that by over 100 K. Near or below the simulated amounts of NH*, DFT's layers rebuild the face or react, so their saturation is unsure, and a real face may go on reacting.", "rev-vdW-DF2": {"outcomes": {"50 °C": "no growth of Ir", "75 to 650 °C": "unlimited growth"}, "°C": [100, 150, 200, 250, 300, 350, 400], "Ir in a cycle": [4.5, 88, 1800, 20000, 120000, 120000, 120000], "Ir from the precursor alone, with no sink for its carbon": [3.6, 88, 1800, 20000, 120000, 120000, 120000], "Ir from the precursor alone, if its residues can form solids, and its carbon graphite, with no barrier": [3.6, 88, 1800, 20000, 120000, 120000, 120000], "C left in broken ligands by its first dose": [0, 0, 0, 0, 0, 0, 0], "at_50_°C_where_the_cycles_give_no_growth": {"left_on_each_nm2": {"NH*": 9.0, "Ir(CO)3*": 3.0, "H*": 2.8, "CO*": 0.32}, "most_limiting_step": "CO* → CO(g), in the dose and purge of IrH(CO)4. Its barrier on the bare face is 2.18 eV. Made ten times faster both ways, it raises the growth a few cycles later from 0.088 to 0.36, the most of 18 tried that pile up no residue. Over the last 20 of 200 more cycles the mean growth is 0.36 with that haste, and 0.088 without."}}, "r²SCAN+rVV10": {"outcomes": {"50 to 75 °C": "no growth of Ir", "100 to 200 °C": "unlimited growth", "225 to 250 °C": "unlimited growth, with solid C favoured", "275 to 650 °C": "unlimited growth"}, "°C": [100, 150, 200, 250, 300, 350, 400], "Ir in a cycle": [2.9, 15, 310, 4200, 34000, 120000, 120000], "Ir from the precursor alone, with no sink for its carbon": [1.9, 15, 310, 4200, 34000, 120000, 120000], "Ir from the precursor alone, if its residues can form solids, and its carbon graphite, with no barrier": [1.9, 15, 310, 4200, 34000, 120000, 120000], "C left in broken ligands by its first dose": [0, 0, 0, 0, 0, 0, 0], "at_75_°C_where_the_cycles_give_no_growth": {"left_on_each_nm2": {"H*": 9.0, "NH*": 4.6, "IrH(CO)3*": 1.7, "NH2N*": 1.4}, "most_limiting_step": "CO* → CO(g), in the dose and purge of IrH(CO)4. Its barrier on the bare face is 2.43 eV. Made ten times faster both ways, it raises the growth a few cycles later from 0.094 to 0.55, the most of 21 tried that pile up no residue. Over the last 20 of 200 more cycles the mean growth is 0.55 with that haste, and 0.094 without."}}, "optB88-vdW": {"outcomes": {"50 °C": "no growth of Ir", "75 to 650 °C": "unlimited growth"}, "°C": [100, 150, 200, 250, 300, 350, 400], "Ir in a cycle": [6.7, 160, 3100, 32000, 130000, 120000, 120000], "Ir from the precursor alone, with no sink for its carbon": [6.0, 160, 3100, 32000, 130000, 120000, 120000], "Ir from the precursor alone, if its residues can form solids, and its carbon graphite, with no barrier": [6.0, 160, 3100, 32000, 130000, 120000, 120000], "C left in broken ligands by its first dose": [0, 0, 0, 0, 0, 0, 0], "at_50_°C_where_the_cycles_give_no_growth": {"left_on_each_nm2": {"NH*": 9.5, "Ir(CO)3*": 2.9, "H*": 0.55, "CO*": 0.41}, "most_limiting_step": "CO* → CO(g), in the dose and purge of IrH(CO)4. Its barrier on the bare face is 2.13 eV. Made ten times faster both ways, it raises the growth a few cycles later from 0.14 to 0.7, the most of 17 tried that pile up no residue. Over the last 20 of 200 more cycles the mean growth is 0.7 with that haste, and 0.14 without."}}, "RPBE": {"outcomes": {"50 °C": "no growth of Ir", "75 to 650 °C": "unlimited growth"}, "°C": [100, 150, 200, 250, 300, 350, 400], "Ir in a cycle": [5.0, 110, 2100, 23000, 120000, 120000, 120000], "Ir from the precursor alone, with no sink for its carbon": [3.5, 110, 2100, 23000, 120000, 120000, 120000], "Ir from the precursor alone, if its residues can form solids, and its carbon graphite, with no barrier": [3.5, 110, 2100, 23000, 120000, 120000, 120000], "C left in broken ligands by its first dose": [0, 0, 0, 0, 0, 0, 0], "at_50_°C_where_the_cycles_give_no_growth": {"left_on_each_nm2": {"N*": 5.2, "Ir(CO)2*": 3.7, "NH*": 0.58, "H*": 0.089}, "most_limiting_step": "Ir(CO)* → Ir* + CO*, in the dose and purge of IrH(CO)4. Its barrier on the bare face is 0.73 eV. Made ten times faster both ways, it raises the growth a few cycles later from 0.058 to 0.18, the most of 7 tried that pile up no residue. Over the last 20 of 200 more cycles the mean growth is 0.18 with that haste, and 0.058 without. It makes a bare adatom, which real growth may not need."}}, "rev-vdW-DF2, if every adsorbate crowds every other": {"50 to 75 °C": "no growth of Ir", "100 to 650 °C": "unlimited growth"}}, "one_simulated_cycle": {"about": "Cycle 12 of rev-vdW-DF2's simulation at 75 °C, on each nm². Only the largest amounts are given.", "doses": [{"dose": "IrH(CO)4", "gases_given_off_less_taken_up": {"CO(g)": 5.5, "IrH(CO)4(g)": -1.4, "H2(g)": 0.91, "N2(g)": 0.017, "NH3(g)": 0.011}, "left_after_its_purge": {"NH*": 8.2, "Ir(CO)3*": 2.4, "CO*": 1.9, "H*": 0.76, "N*": 0.76, "Ir(CO)2*": 0.056}}, {"dose": "N2H4", "gases_given_off_less_taken_up": {"H2(g)": 45, "N2H4(g)": -26, "N2(g)": 20, "NHNH(g)": 5.5, "NH3(g)": 0.4, "CO(g)": 0.0079}, "left_after_its_purge": {"NH*": 8.4, "CO*": 3.8, "Ir(CO)3*": 1.9, "H*": 0.95, "N*": 0.5}}]}, "simulated_window_up_to_400_°C": {"rev-vdW-DF2": "none", "r²SCAN+rVV10": "none", "optB88-vdW": "none", "RPBE": "none", "agreement": "No functional has one.", "rev-vdW-DF2, if every adsorbate crowds every other": "none"}}